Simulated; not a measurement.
{"formula": "TlPuGeS4", "space_group": "P-1", "property": "orbital make-up of the electronic states", "method": {"name": "r²SCAN+rVV10, with Löwdin's projections of the states", "program": "our DFT code", "known_error": "In our tests on 61 crystals, our DFT code and VASP agreed within 0.05 eV on a centre and 1 point on a share nine times in ten, but another choice of orbitals often changes a share by 10 to 60% of itself, and typically moves a centre by 0.1 eV, or by 0.3 for an early metal's d and 0.7 for a metal's p."}, "notes": ["Our DFT code projects the states on free atoms' orbitals, made orthogonal by Löwdin's method, and our own script averages over energy, so counts and shares are approximate.", "A shell's centre is the mean energy of the middle 80% of its filled states, over all its element's atoms, and its marks are the means around their 10% and 90% points. Its count includes its share of the bonds, so a formally empty shell has one too.", "Energies are from the valence-band top, and states are counted down to −12 eV, or −17 for Tl 6s, Tl 6p, Pu 6d, Ge 4s, Ge 4p and S 3p. A shell may have gaps between its marks, so its centre is a mean and needn't be a level. Weight in a distant band can pull a mark far out, and the centre too.", "In reality the 5f states of Pu are much changed by spin–orbit coupling and by correlation, which are left out, so their figures are only a rough guide.", "The shares of the highest filled and the lowest empty state are means over any states that are degenerate with them. Those within 0.3 eV can differ, since a flatter band nearby can outweigh that state.", "The rest of the states lies in shells that aren't named, such as most elements' outer s, or in no orbital, as between the atoms. Most metals' empty p shells aren't projected on, so their neighbours' counts and shares take in part of that weight.", "The d shell of Pu is wide enough to take in part of the neighbours' states, so its weight in the filled states can be too high.", "These states are calculated without spin–orbit coupling, which would split Tl 6p.", "The remaining notes are on the crystal's structure and ground state.", "A partly filled 5f shell has several states in r²SCAN, and a calculation can end in one that is up to 0.1 eV per atom above the lowest, with another gap and another ranking of the magnetic orders. An order of the 5f electrons can distort a crystal far more here than it really does: in our tests it strained a cubic one by 3.5%.", "r²SCAN puts the filled 5f levels of plutonium too high and the empty ones too low, so the real gap may be much wider than r²SCAN's.", "With spin–orbit coupling a gap in r²SCAN+rVV10 is usually too narrow, so it needn't be nearer the real one than the gap without.", "r²SCAN+rVV10 can choose the wrong magnetic order, or give one to a crystal that really has none."], "caution": "The crystal's structure or ground state is in some doubt; see the notes after the results.", "values": {"filled_shells": {"Tl 6s": {"electrons_per_atom": 1.9, "centre_eV": -4.62, "lower_mark_eV": -6.1, "upper_mark_eV": -1.7}, "Tl 6p": {"electrons_per_atom": 0.8, "centre_eV": null, "lower_mark_eV": null, "upper_mark_eV": -1.9}, "Pu 6d": {"electrons_per_atom": 1.9, "centre_eV": null, "lower_mark_eV": null, "upper_mark_eV": -1.9}, "Pu 5f": {"electrons_per_atom": 5.3, "centre_eV": -0.67, "lower_mark_eV": -2.0, "upper_mark_eV": -0.1}, "Ge 4s": {"electrons_per_atom": 1.1, "centre_eV": -10.64, "lower_mark_eV": -14.7, "upper_mark_eV": -6.9}, "Ge 4p": {"electrons_per_atom": 2.2, "centre_eV": null, "lower_mark_eV": null, "upper_mark_eV": -3.4}, "S 3p": {"electrons_per_atom": 4.5, "centre_eV": -2.89, "lower_mark_eV": -5.6, "upper_mark_eV": -1.5}}, "shares_within_0.3_eV_of_the_valence_band_top_percent": {"Pu 5f": 92, "S 3p": 6, "Pu 6d": 1, "the rest": 1}, "shares_within_0.3_eV_of_the_conduction_band_bottom_percent": {"Pu 5f": 89, "S 3p": 6, "Pu 6d": 2, "Tl 6p": 1, "the rest": 1}, "shares_of_the_highest_filled_state_percent": {"Pu 5f": 87, "S 3p": 10, "Pu 6d": 1, "the rest": 1}, "shares_of_the_lowest_empty_state_percent": {"Pu 5f": 93, "Pu 6d": 2, "S 3p": 2, "Tl 6p": 1, "the rest": 1}, "other_spins_edge_below_the_valence_band_top_eV": 0.96, "other_spins_edge_above_the_conduction_band_bottom_eV": 0.71, "top_and_bottom_have_opposite_spins": false}, "structure": {"cell": {"a": 6.59, "b": 6.644, "c": 8.528, "alpha": 89.27, "beta": 72.11, "gamma": 84.04}, "sites": [["Tl", "2i", 0.2423, 0.2504, 0.0632], ["Pu", "2i", 0.2635, 0.2925, 0.5559], ["Ge", "2i", 0.2786, 0.7528, 0.3154], ["S", "2i", 0.0739, 0.7716, 0.1559], ["S", "2i", 0.0795, 0.726, 0.5775], ["S", "2i", 0.4819, 0.5169, 0.7326], ["S", "2i", 0.4865, 0.9986, 0.2926]], "relaxed_in": "r²SCAN+rVV10", "starting_structure": "a calculated one from the Alexandria database"}, "ground_state": {"method": "r²SCAN+rVV10", "program": "our DFT code", "energy_above_hull_meV_per_atom": 3, "magnetic_order": "ferromagnetic", "kind_of_order_is_decided_in_this_method": false}, "notes_on_the_results": {"notes": ["Part of Tl 6p lies far down, among the s bands, which pull its lower mark down to −13.4 eV, and can pull its centre too, which comes out at −4.87 eV, so neither is given as a value.", "Part of Pu 6d lies far down, among the s bands, which pull its lower mark down to −13.3 eV, and can pull its centre too, which comes out at −5.37 eV, so neither is given as a value.", "Part of Ge 4p lies far down, among the s bands, which pull its lower mark down to −13.0 eV, and can pull its centre too, which comes out at −6.96 eV, so neither is given as a value.", "The remaining notes are on the crystal's structure and ground state.", "The crystal's relaxation began in space group P2_1/m with 14 atoms in the primitive cell, and didn't keep that symmetry.", "The ground state's moments on plutonium are the spins alone, without the orbital moments that spin–orbit coupling brings. The real moments on plutonium, and their order, may be quite different, or they may vanish.", "The magnetic order is undecided, since an order that lay near or below parallel spins in rougher runs has no final run on this structure."]}, "run_times": {"this_property": ["Our DFT code, r²SCAN+rVV10 single point with density of states (28 atoms, 45 k-points, 324-point k-mesh for the density of states, spin-polarised): 12 min on 16 vCPUs (Intel Xeon)."]}}